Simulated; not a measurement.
{"film": "amorphous In–Ga–Zn oxide (In:Ga:Zn = 2:1:1)", "defect": "a doubly ionised oxygen vacancy", "series": "Oxygen vacancies in whole cells of amorphous In–Ga–Zn oxides, from film to film", "method": "Plane-wave PAW DFT in our DFT code, at the one k-point (¼, ¼, ¼) and at the film's own fixed lattice. r²SCAN found the structures, with the middle of a smooth cutoff at 330 eV in the searches and then at 540 eV. HSE06, DD-PBE0 and HISS are single points at those structures, at 510 eV. DD-PBE0 has 1/ε∞ = 0.267 of exact exchange, by the film's calculated ε∞, and HISS is a double range-separated hybrid. An even number of electrons was relaxed without spin, and then tested for a lower magnetic state in r²SCAN, but not in the hybrids. \"HSE06, relaxed\" has each structure converged again in HSE06. The search alone was at the k-point (½, ½, ½). A site is named by the metals about its O in the perfect film. A vacancy's site is the O's place that is left over when all O are matched to those by the least movement. The vacancy was relaxed at every O, and again with each near O halfway into it. Further starts came from a learned potential, which relaxed nine hard shakes at every O, and annealed the 16 lowest sites for 16 ps at up to 900 K. The neutral vacancy was relaxed at every O and about the lowest ionised forms, with metals drawn together, but had no anneal of its own, which may raise the level. A neutral form counts only if it keeps its electrons, though one that gives them to the conduction band may lie lower. A minimum or a hop wasn't kept if its atoms that move over 0.5 Å (16 or more, for a neutral form) form a chain across the cell, and so join their own images. A glass can relax for good when it's disturbed. So at low or limiting minima the defect was undone and the film relaxed, and any gain of over 0.05 eV was added back there, and at each minimum that is nearer to that film than to the first. That test can miss a gain, so a low site may still owe some of its depth to one. It can also find a gain that a form hadn't taken, which puts that form too high. A vacancy's O was put back in its own place and in other holes, 24 of them for the lowest sites. A minimum's chain across the cell was counted from the first film. But once the search had ended, up to two refused minima of charge +2 were tested further, if they lay over 0.05 eV under the lowest and had no chain as counted from a film that had relaxed for good. Each was kept if it stayed that low after more tests for a gain, and also after allowing for its change against plain vacancies in a cell four times as large. A gain that those tests found was also added back at any kept minimum that is nearer to its film than to every earlier one. The table's energies are r²SCAN single points at 540 eV on the search's structures. An O's lowest minimum may also be one that the search for hops came upon, and the low sites were searched hardest. The cell's lowest were relaxed again at 540 eV. A linear fit of ours, of the hybrids' energies to interatomic distances, then picked any further minima of charge +2 that a hybrid might put under the lowest, and up to three of those were converged too. One was passed over if it lay in another relaxed film, or if its own or a neighbour's undoing showed a gain in r²SCAN, or by that fit one of over half its depth in a hybrid. No value is the fit's. A formation energy has the Fermi level at the same method's conduction edge, with the atoms at rest, counts O from ½O₂ and H from ½H₂, and has Kumagai and Oba's correction for a charge's images, as the mean over the cell's converged structures at that charge. The level is the Fermi level at which the lowest forms that were found at the two charges tie, wherever they lie in the cell. It's counted from that edge, so one in the gap is negative. Lengths, charges and harmonic wavenumbers are r²SCAN's. In, Ga and Zn count as bonded to O within 2.65, 2.35 and 2.5 Å, and to H within 2.45, 2.2 and 2.25. A bond to O is broken or made if it passes that by 0.15 Å on both sides.", "film's_making": "The film is modelled by 8 cubic, periodic and stoichiometric cells of 171 atoms, with no surface and no hydrogen of their own. A learned potential cooled each from a melt, at 10 K/ps from 1,900 to 700 K, at no pressure. r²SCAN relaxed the cells to zero pressure, though a cube keeps a shear stress of about 1 GPa, and aged them: it put a vacancy (neutral, and +2) or a proton at each O, or a hydride beside each metal atom, relaxed, undid that and relaxed again, and kept any form that was over 0.04 eV lower with no O–O or metal–metal bond. A wider search can still find lower ones. A sputtered or ALD film isn't made so, and its structure may differ.", "known_errors": "In six cells of different compositions, r²SCAN's search for the ionised vacancy went on with more starts at every O, about 65% more hops and a longer anneal at 1,000 K, which lowered the lowest site in two, by 0.05 and 0.15 eV (2 and 10% of the long-range barrier). None of those cells was of lowered density. A minimum that is nearer to several relaxed films than to the first takes the greatest of their gains, which may be too much. At the search's own sites every method takes r²SCAN's gain, which the lowest has in about a third of the cells. Some of a site's depth in a hybrid may be a gain of the film's that r²SCAN lacks. The remaining tests were of defects at single sites in such films. Forms in five compositions were relaxed again in cells eight times as large, in r²SCAN at the lower cutoff and with no new search. Some bare vacancies then gave their electrons to the band, and fell by 0.4 to 1.5 eV (30% of r²SCAN's gap or more), so the small cell can hold forms that a film wouldn't. They were all three neutral ones whose filled level lay within 0.3 eV of the conduction edge, three of 13 from there to 0.7, and seven of nine at +1 within 0.6, but none of 13 deeper forms. With electrons kept at the defect, 39 levels moved by 0.05 eV (root mean square; 4% of that gap), and 81 formation energies by 0.06, but 20 others, in which more than five atoms move over 0.5 Å, by 0.18 (15%). At the same structures, 16 r²SCAN levels differed in VASP by 0.04 eV, and 40 formation energies by 0.07 (root mean squares; 3 and 5% of the gap). From each method's conduction edge, 29 levels lay on average 0.57 eV higher in r²SCAN than in the RPA with G₀W₀'s edge, and 0.40 higher in HSE06 (19 and 14% of G₀W₀'s gap). DD-PBE0's and HISS's differed from the RPA's by 2 and 5% of it (root mean squares), though their gaps are 17% wider.", "lab_check": "We found no measured thermodynamic level or formation energy of this defect in an amorphous film, so those and their trends with composition are unchecked. In crystalline ZnO, each method makes the vacancy deep, with no stable +1 charge, as is observed. Its filled level's depth there was 32% (1.0 eV) less than its absorption peak's energy in HSE06, which misses our bar of 0.8 eV, and 9 to 11% less in DD-PBE0 and HISS. With no bar set, 53 neutral vacancies' filled levels in amorphous InGaZnO₄ were compared with the mean optical depths of states in two sorts of transistor, which were put down to vacancies only by comparison with DFT. On average HSE06's were 17 and 31% too shallow, DD-PBE0's 36 and 13% too deep, and HISS's within 15%. HSE06's gap of amorphous InGaZnO₄ is 21% under measured ones, and DD-PBE0's and HISS's are 8 to 9% over.", "cell": {"name": "cell 4", "atoms": "In36 Ga18 Zn18 O99", "side_Å": 13.0, "film's_density_g/cm³": 6.1, "defects_per_cm³": "5e+20"}, "table_in_r²SCAN": {"columns": "the O that was taken out and its metals; after a plain relaxation, the O whose place is vacant, the furthest move of an atom in Å and the energy; and the energy of the lowest minimum that was found with the first O's place vacant. Energies are in eV, over the table's lowest.", "rows": ["72 In3Ga 109 2.0 0.80 1.68", "73 InGa2Zn 73 0.8 2.45 2.45", "74 In2GaZn 129 2.8 0.54 none", "75 In3 75 0.7 1.79 1.79", "76 GaZn3 76 1.3 0.69 0.65", "77 In2Zn2 77 1.3 0.68 0.54", "78 In2Zn2 78 0.6 1.15 1.04", "79 In2Ga 79 0.8 1.41 1.41", "80 In2Ga 80 0.5 3.06 3.06", "81 In3 168 3.4 1.33 none", "82 InZn4 82 0.5 1.49 1.29", "83 In2Ga 83 1.3 0.79 0.60", "84 In2Zn2 84 1.1 1.47 1.47", "85 In2Ga 85 0.6 1.00 1.00", "86 In4 86 1.4 1.02 0.74", "87 In3 120 2.4 0.60 0.52", "88 InGa2 88 1.0 2.48 2.31", "89 InGaZn2 89 1.3 2.26 2.26", "90 In4 90 0.6 1.46 1.46", "91 In2GaZn 108 2.3 1.49 2.32", "92 In2Ga2Zn 92 0.5 1.33 1.33", "93 InGaZn 93 0.7 0.93 0.89", "94 In2Ga2 94 0.9 2.49 1.45", "95 In2GaZn 95 0.8 1.48 1.48", "96 In2Zn 96 1.1 1.51 1.51", "97 In2GaZn 125 2.3 0.27 1.32", "98 In3Zn 98 0.5 1.45 1.45", "99 InGaZn2 99 0.7 1.56 0.61", "100 InGa2Zn 99 2.4 0.64 2.04", "101 In2Ga 101 1.3 1.57 1.37", "102 InGa2 102 0.8 1.27 1.26", "103 In2Zn2 122 2.0 0.19 none", "104 In4 104 1.0 1.39 1.26", "105 In2GaZn 125 1.7 0.27 0.23", "106 In2Zn 106 0.8 1.03 0.46", "107 In3Ga 107 0.5 0.87 0.87", "108 In2Ga 108 1.5 1.49 1.49", "109 InGaZn2 109 0.8 1.20 0.59", "110 Ga2Zn 134 2.0 1.45 2.00", "111 In2Ga 111 1.3 1.55 1.50", "112 Ga2Zn2 112 0.7 2.14 2.06", "113 In2Zn2 113 0.7 1.46 0.84", "114 In3Zn 139 2.6 1.11 2.56", "115 In2Zn2 115 1.1 0.57 0.36", "116 InGa2 116 0.7 2.69 2.19", "117 In2Ga 139 2.2 0.90 none", "118 In3Ga 118 0.4 1.02 0.53", "119 InGa2 119 1.2 0.99 0.94", "120 In2Zn2 120 0.8 0.60 0.01", "121 In2Ga 93 2.1 1.13 none", "122 In2Zn 122 0.8 1.02 0.08", "123 InGaZn 123 1.1 1.20 1.20", "124 In3Ga 124 1.3 1.24 1.24", "125 In3 125 1.4 0.19 0.06", "126 In2Zn2 126 0.8 1.20 1.00", "127 In3 127 1.1 0.93 0.00", "128 In2Zn 128 0.5 1.26 1.07", "129 In4 129 0.9 0.68 0.54", "130 In2GaZn 130 1.1 0.83 0.79", "131 In3 131 1.2 0.80 0.47", "132 InGaZn2 164 1.8 0.40 0.72", "133 In2Zn 133 0.7 1.93 1.90", "134 In2GaZn 134 0.6 1.65 1.22", "135 In3Zn 135 0.6 2.13 2.13", "136 InGa2 136 1.0 1.39 1.24", "137 InGaZn 137 1.2 1.11 1.11", "138 In3Zn 138 0.6 0.70 0.50", "139 InGa3 139 0.8 1.08 0.86", "140 InGaZn 140 1.0 1.48 0.32", "141 In2Zn 141 1.3 0.77 0.77", "142 In2GaZn 131 1.9 0.55 0.57", "143 In3Ga 160 1.7 0.87 1.20", "144 In2GaZn 144 1.2 1.46 1.46", "145 InGa2 145 0.8 0.89 0.89", "146 In2GaZn 105 1.7 0.68 none", "147 InGaZn2 147 1.2 2.39 2.39", "148 In3Ga 148 1.0 1.79 1.79", "149 In2Ga2 149 0.7 1.40 1.40", "150 GaZn3 150 0.9 2.86 2.50", "151 Ga2Zn 151 1.0 1.88 1.88", "152 In2Ga 152 1.0 1.99 1.99", "153 In4 159 2.8 1.24 2.13", "154 In3Ga 139 2.2 1.08 none", "155 InGa2Zn 139 2.3 1.11 none", "156 In2Ga 156 0.7 2.53 2.53", "157 In2Zn2 157 1.1 1.71 1.71", "158 In3Ga 158 0.6 2.10 2.10", "159 In4 159 0.6 1.24 1.24", "160 In3 160 1.0 1.25 0.87", "161 In2Ga2 161 1.0 1.40 1.40", "162 In2Ga 162 0.9 0.62 0.62", "163 In2Zn 115 2.0 0.57 none", "164 In2Ga 164 0.9 0.40 0.35", "165 In3Zn 165 0.7 1.71 1.66", "166 In2Zn2 138 1.9 0.69 1.42", "167 In4 167 1.0 1.50 1.37", "168 In2Zn2 168 0.6 2.06 1.22", "169 Ga2Zn 169 1.1 1.22 1.20", "170 In2GaZn 170 0.8 1.59 1.59"], "after_a_plain_relaxation": {"mean_eV": 1.29, "standard_deviation_eV": 0.61, "mean_by_metals_eV": {"In2GaZn": "0.98 at 11 sites", "In3": "0.98 at 7 sites", "In2Zn2": "1.07 at 11 sites", "In2Zn": "1.16 at 7 sites", "InGaZn": "1.18 at 4 sites", "In4": "1.22 at 7 sites", "In3Ga": "1.22 at 8 sites", "InGa2Zn": "1.40 at 3 sites", "In2Ga": "1.42 at 13 sites", "In3Zn": "1.42 at 5 sites", "Ga2Zn": "1.51 at 3 sites", "InGaZn2": "1.56 at 5 sites", "InGa2": "1.62 at 6 sites", "In2Ga2": "1.77 at 3 sites"}}}, "cell's_gap_eV": {"r²SCAN": 1.24, "HSE06": 2.34, "DD-PBE0": 3.2, "HISS": 3.27, "HSE06, relaxed": 2.38}, "lowest_at_charge_+2": [{"site": "O 127 (In3)", "its_metals_in_the_perfect_film_(and_how_many_O_each_has)": "In at 2.06 Å (5 O), In at 2.08 Å (5 O), In at 2.15 Å (5 O)", "film's_change": {"furthest_move": "Ga by 1.50 Å", "move_over_0.5_Å": "2 Ga, 8 O, 6 In and 1 Zn", "bonds_broken": "5 In–O, 2 Ga–O and 1 Zn–O", "bonds_made": "8 In–O, 2 Ga–O and 1 Zn–O"}, "atoms_within_3.5_Å_xyz": "In 0.91 -1.45 0.44; O 1.50 0.03 -0.95; O 1.76 -0.06 1.74; In 0.32 1.44 2.08; O -1.62 1.78 1.14; O -0.12 -2.81 -0.88; In 0.81 0.78 -2.73; O 1.63 2.51 0.83; O -0.22 -2.58 1.72; O -0.98 1.98 -2.24; In 3.09 0.84 0.17", "formation_energy_eV": {"r²SCAN": 1.59, "HSE06": 1.77, "DD-PBE0": 2.53, "HISS": 2.79, "HSE06, relaxed": 1.9}, "notes": ["Here or in a minimum beside it the film itself has relaxed for good, for which 0.25 eV, from the search, was added to every method's energy."]}, {"site": "O 120 (In2Zn2)", "its_metals_in_the_perfect_film_(and_how_many_O_each_has)": "Zn at 2.00 Å (5 O), Zn at 2.03 Å (4 O), In at 2.11 Å (5 O), In at 2.19 Å (5 O)", "film's_change": {"furthest_move": "O by 1.18 Å", "move_over_0.5_Å": "5 O, 4 In, 1 Zn and 1 Ga", "bonds_broken": "5 In–O, 2 Ga–O and 1 Zn–O", "bonds_made": "7 In–O, 1 Ga–O and 1 Zn–O"}, "atoms_within_3.5_Å_xyz": "O 0.69 1.31 1.58; O -1.92 1.19 -0.53; Zn 1.97 -0.16 1.22; Zn 1.08 -0.29 -2.04; O 2.06 -1.02 -0.51; In -2.30 -0.87 0.25; O -1.39 -1.22 2.04; In -0.88 2.51 0.96; O -0.10 -3.04 0.46; O -0.25 0.45 -3.05; O 0.35 -2.14 -2.37; Ga 1.45 -2.83 -0.48; O 1.21 -1.14 2.79; In -0.42 0.27 3.36; Ga 0.08 -2.63 2.28", "formation_energy_eV": {"r²SCAN": 1.59, "HSE06": 1.82, "DD-PBE0": 2.59, "HISS": 2.84, "HSE06, relaxed": 1.92}}, {"site": "O 125 (In3)", "its_metals_in_the_perfect_film_(and_how_many_O_each_has)": "In at 2.04 Å (5 O), In at 2.08 Å (6 O), In at 2.10 Å (5 O)", "film's_change": {"furthest_move": "O by 1.48 Å", "move_over_0.5_Å": "10 O, 6 In, 2 Zn and 1 Ga", "bonds_broken": "9 In–O, 1 Ga–O and 1 Zn–O", "bonds_made": "10 In–O, 1 Ga–O and 1 Zn–O"}, "atoms_within_3.5_Å_xyz": "O -0.87 -0.64 1.12; In -1.40 0.12 -0.81; In 0.86 0.49 1.46; O -0.18 1.82 -0.07; O -0.52 -1.84 -1.28; O 2.18 -1.08 0.64; Zn 0.91 -2.36 0.01; O 2.53 1.48 0.01; In 1.34 2.45 -1.34; O -0.62 1.90 2.67; O -1.61 1.30 -2.66; O -3.11 1.33 -0.35", "formation_energy_eV": {"r²SCAN": 1.65, "HSE06": 1.77, "DD-PBE0": 2.53, "HISS": 2.74}, "notes": ["Converging it again in HSE06 moved an atom by 0.8 Å, to another structure, so that has no value.", "Here or in a minimum beside it the film itself has relaxed for good, for which 0.25 eV, from the search, was added to every method's energy."]}, {"site": "O 125 (In3)", "its_metals_in_the_perfect_film_(and_how_many_O_each_has)": "In at 2.04 Å (5 O), In at 2.08 Å (6 O), In at 2.10 Å (5 O)", "film's_change": {"furthest_move": "O by 1.47 Å", "move_over_0.5_Å": "9 O, 6 In, 1 Zn and 1 Ga", "bonds_broken": "8 In–O, 1 Ga–O and 1 Zn–O", "bonds_made": "10 In–O, 1 Ga–O and 1 Zn–O"}, "atoms_within_3.5_Å_xyz": "In -1.41 0.12 -0.79; O -0.09 1.73 0.05; O -1.13 -0.61 1.20; In 0.65 0.37 1.74; O -0.54 -1.83 -1.24; O 2.07 -0.97 0.68; Zn 0.93 -2.35 0.01; In 1.30 2.37 -1.35; O 2.85 1.65 -0.26; O -1.57 1.31 -2.61; O -0.66 1.92 2.75; O -3.13 1.33 -0.35", "formation_energy_eV": {"r²SCAN": 1.66, "HSE06": 1.78, "DD-PBE0": 2.53, "HISS": 2.73, "HSE06, relaxed": 1.88}, "notes": ["Here or in a minimum beside it the film itself has relaxed for good, for which 0.25 eV, from the search, was added to every method's energy."]}], "lowest_at_charge_0,_from_219_starts": [{"site": "O 125 (In3)", "trapped_electrons": {"of_the_highest_filled_level": "In with 4 O has 20% (and gains 0.67 e), In with 4 O has 14% (and gains 0.43 e)", "closest_of_those_metals": "In–In at 2.72 Å, against 3.46 in the perfect film"}, "film's_change": {"furthest_move": "In by 0.54 Å", "move_over_0.5_Å": "1 In"}, "atoms_within_3.5_Å_xyz": "In 0.44 0.98 -1.18; In -1.73 -0.47 -0.38; In 1.11 0.10 2.03; O 2.08 1.31 0.18; O 2.08 -1.28 0.76; O -0.80 -2.35 -0.94; O -2.04 -0.65 1.68; Zn 0.87 -2.64 0.12; O -0.72 2.67 -0.70; O -0.45 1.70 2.44; O -3.17 1.28 -0.48; O 1.59 1.05 -2.91", "formation_energy_eV": {"r²SCAN": 2.73, "HSE06": 2.47, "DD-PBE0": 2.5, "HISS": 2.85, "HSE06, relaxed": 2.47}}, {"site": "O 131 (In3)", "trapped_electrons": {"of_the_highest_filled_level": "In with 4 O has 19% (and gains 0.59 e), In with 4 O has 16% (and gains 0.57 e)", "closest_of_those_metals": "In–In at 2.71 Å, against 3.46 in the perfect film"}, "film's_change": {"furthest_move": "Zn by 0.85 Å", "move_over_0.5_Å": "1 Zn and 2 In", "bonds_broken": "2 In–O and 1 Zn–O", "bonds_made": "1 Zn–O"}, "atoms_within_3.5_Å_xyz": "In -0.15 0.66 1.32; In 1.07 1.00 -1.08; O -0.93 -2.30 0.38; In -1.39 -1.43 -1.79; O 0.08 -0.25 -2.68; O -2.30 0.59 1.37; O -0.25 -1.05 2.72; O 1.94 0.95 2.29; O 0.10 2.84 1.51; In -2.30 -1.59 1.86; O 0.31 2.69 -2.01; Ga 1.58 -1.59 -2.57; O 2.71 0.05 -2.11", "formation_energy_eV": {"r²SCAN": 2.89, "HSE06": 2.56, "DD-PBE0": 2.59, "HISS": 2.86, "HSE06, relaxed": 2.56}}], "level_(+2/0)_from_the_conduction_edge_eV": {"r²SCAN": 0.57, "HSE06": 0.35, "DD-PBE0": -0.01, "HISS": 0.06, "HSE06, relaxed": 0.3}, "methods_agree_on_its_sign": false, "notes": ["The defect was undone at 66 minima of charge +2, and gains of up to 0.77 eV were added back at 51 of all 458.", "In the search's r²SCAN a refused minimum lay 0.13 eV (12% of the long-range barrier) under the lowest site, in a film that had relaxed for good, with the gain that was then known added back. It wasn't kept, as after further tests for a gain it lay 0.06 eV under, and then rose by 0.06 in a cell four times as large."], "run_times": ["rough r²SCAN relaxations of a search, in our DFT code, 59 runs (170 to 171 atoms): 51 to 905 s each on 8 vCPUs (AMD EPYC, Intel Xeon).", "rough r²SCAN relaxations of a search, in our DFT code, 7 runs (170 atoms): 27 to 41 s each on one H100.", "rough r²SCAN relaxations of a search, in our DFT code, 56 runs (170 atoms): 26 to 54 s each on one H200.", "relaxations with a learned potential, and not DFT, 2 runs (170 atoms): 93 to 114 s each on one shared H100.", "anneals by molecular dynamics, and relaxations with a learned potential, and not DFT, 2 runs (170 atoms): 341 to 380 s each on one shared H100.", "r²SCAN single points at the search's sites, with the search for lower states, in our DFT code, 7 runs (170 atoms): 24 to 119 s each on one H200.", "r²SCAN relaxation and single point, in our DFT code, 14 runs (170 to 171 atoms): 12 to 23 s each on one H200.", "single points in HSE06, DD-PBE0, HISS, with the search for lower states, in our DFT code, 23 runs (170 to 171 atoms): 38 to 62 s each on one H200.", "HSE06 relaxation and single point, in our DFT code, 14 runs (170 to 171 atoms): 20 to 35 s each on one H200.", "single points in r²SCAN, HSE06, DD-PBE0, HISS, with the search for lower states, in our DFT code (171 atoms): 123 s on one H200.", "single points in HSE06, with the search for lower states, in our DFT code (171 atoms): 37 s on one H200.", "the whole cell's rough r²SCAN force constants, by finite differences, in our DFT code, 18 runs (170 atoms): 123 to 174 s each on one H200.", "r²SCAN saddle search and single point, in our DFT code, 9 runs (170 atoms): 14 to 20 s each on one H200.", "HSE06 saddle search and single point, in our DFT code, 9 runs (170 atoms): 28 to 34 s each on one H200.", "the molecule O₂ in each method, in our DFT code (2 atoms): 291 s on 8 vCPUs (AMD EPYC).", "r²SCAN saddle search and single point, in our DFT code, 4 runs (170 atoms): 244 to 670 s each on 8 vCPUs (AMD EPYC).", "single points in HSE06, DD-PBE0, HISS, with the search for lower states, in our DFT code, 4 runs (170 atoms): 42 to 65 s each on one H100.", "HSE06 saddle search and single point, in our DFT code, 3 runs (170 atoms): 32 to 34 s each on one H100.", "the whole cell's rough r²SCAN force constants, by finite differences, in our DFT code, 4 runs (170 atoms): 143 to 169 s each on one H100."]}